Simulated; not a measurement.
{"formula": "Na3NiH5", "space_group": "Cmcm", "property": "band gap", "method": {"name": "HSE06, without phonons or spin–orbit coupling, but for the values that name the coupling", "program": "dft", "known_error": "In our tests on eight compounds of Cr, Fe, Co or Ni without moments, HSE06's gap was always wider than the measured one, by 0.5 to 2.3 eV, about as much as it lay above plain r²SCAN's."}, "notes": ["Coordinates of k are in the reciprocal axes of the conventional cell."], "values": {"band_gap_eV": 1.62, "gap_type": "indirect", "valence_top_at": "Γ", "conduction_bottom_at": "zone-boundary point k = (1, 0, 0)", "least_direct_gap_eV": 2.1, "least_direct_gap_at": "Γ", "band_gap_with_spin_orbit_eV": 1.62}, "structure": {"cell": {"a": 7.536, "b": 6.89, "c": 7.402}, "sites": [["Na", "4c", 0, 0.1723, 0.25], ["Na", "8e", 0.2919, 0, 0], ["Ni", "4c", 0, 0.7472, 0.25], ["H", "4c", 0, 0.5069, 0.25], ["H", "8f", 0, 0.2048, 0.5494], ["H", "8g", 0.2002, 0.7722, 0.25]], "relaxed_in": "r²SCAN", "starting_structure": "a calculated one from the Open Quantum Materials Database"}, "ground_state": {"method": "r²SCAN", "program": "dft", "energy_above_hull_meV_per_atom": 9, "band_gap_eV": 0.58, "magnetic_order": "none"}, "notes_on_the_results": {"notes": ["Spin–orbit coupling doesn't change the gap in r²SCAN on this structure, and so is taken not to change HSE06's."]}, "run_times": {"this_property": ["HSE06 single point with band energies (18 atoms, 108 k-points, bands at 2 k-points): 40 s on 16 vCPUs (AMD EPYC).", "r²SCAN+SOC single point with band energies (18 atoms, 72 k-points, with a search for the band edges over many further k-points): 11 s on 16 vCPUs (AMD EPYC).", "Together these used 14 vCPU-minutes.", "Of these, the runs added for a study of the band edges with spin–orbit coupling (methods run: r²SCAN+SOC) used 2.9 vCPU-minutes.", "A calculation may also rest on runs that weren't added for it."]}}